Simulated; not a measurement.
{"formula": "Ba4Ru3NbO12", "space_group": "R-3m", "property": "magnetic moments under pressure", "method": {"name": "r²SCAN, from cells of slightly less and more volume with the shape and atoms relaxed, at 0 K", "program": "dft", "known_error": "In our tests of r²SCAN on three strongly magnetic metals, the net moment's fall with pressure was within 12% of the measured one in two of them, but three times too small in YFe₂, and in 29 crystals whose d ln m/d ln V was 1 or more, another meta-GGA found no magnetic order in half, and typically differed by a factor of two in the rest."}, "notes": ["The remaining notes are on the crystal's structure and ground state.", "Without a U, r²SCAN can turn an insulating oxide or halide with moments into a metal.", "r²SCAN can give a metal moments that are too large, or that the real one lacks, and can choose the wrong order."], "caution": "Some of these results are doubtful; see the notes after them.", "structure": {"cell": {"a": 5.767, "c": 28.645}, "sites": [["Ba", "6c", 0, 0, 0.2139], ["Ba", "6c", 0, 0, 0.3708], ["Ru", "3a", 0, 0, 0], ["Ru", "6c", 0, 0, 0.088], ["Nb", "3b", 0, 0, 0.5], ["O", "18h", 0.1564, 0.8436, 0.9556], ["O", "18h", 0.1643, 0.8357, 0.5394]], "relaxed_in": "r²SCAN", "starting_structure": "a calculated one from the Open Quantum Materials Database"}, "values": {"log_moment_slope_with_log_volume": 1.12, "hydrostatic_bulk_modulus_GPa": 137}, "ground_state": {"method": "r²SCAN", "program": "dft", "energy_above_hull_meV_per_atom": 0, "magnetic_order": "antiferromagnetic"}, "notes_on_the_results": {"notes": ["With 2% less and more volume (steps of 0.02 in ln V), and the shape and atoms relaxed, in the same magnetic order, the pressure changes by +2.88 and −2.59 GPa, which is a bulk modulus of 137 GPa. Each 1% of volume changes a by 0.36% and c by 0.28%.", "The integral of the spin density's size, which is 0.19 μB per atom, changes by −2.17% when squeezed and by +2.31% when stretched, so d ln m/d ln V is 1.12.", "Its elastic constants didn't settle whether the structure is mechanically stable, and these results are for it with its symmetry kept.", "The remaining notes are on the crystal's structure and ground state.", "The Ru ions lie on a symmetry axis and, by a rough count from the net moment, may have their d level partly filled. Uniform strains that split it led to no clearly lower state, but no run started from a Jahn–Teller distortion that alternates from ion to ion. So r²SCAN could have missed a gap that needs such a distortion, or an order of the orbitals or charges.", "In its magnetic order, a distortion shifts atoms by up to 0.02 Å, which is averaged out in the structure that is given.", "The ground state leaves out spin–orbit coupling, which is strong on Ru, and can change or remove the moments, and with them the order and any gap."]}, "run_times": {"this_property": ["r²SCAN relaxation in a fixed cell, 5 runs (40 atoms, 196 k-points, spin-polarised): from 78 s (1 step) to 2.9 min (6 steps) on 16 vCPUs (AMD EPYC), summing to 10 min."]}}